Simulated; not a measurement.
{"formula": "Bi3In5S12", "space_group": "C2/m", "property": "point defect", "of": {"defect": "interstitial H"}, "method": {"name": "HSE06 supercell at one k-point, with the atoms held where r²SCAN left them after a search in PBEsol, and corrected for its size", "program": "VASP 6.6.1, with our DFT code for the band gap and the permittivities, and pydefect 0.10.1 for the correction"}, "notes": ["Charges from +1 to −1 were calculated, in a supercell of 120 atoms whose images lie 11.7 Å apart. There, at one mean-value k-point, away from Γ, VASP relaxed eleven defect structures with PBEsol, and then, with r²SCAN, the best at each charge that the defect held. A relaxation stops, often at its first step in the second functional, once it is predicted to gain under 4 meV more in the first or 8 meV in the second, and that gain is counted. One that runs out of steps may have up to 50 meV left. The size correction (after Kumagai and Oba) uses a static permittivity of 28 to 63 by axis.", "Only its likeliest places were calculated, so a lower one may have been missed. Only the nearest neighbours are listed, so longer bonds may be left out.", "The remaining notes are on the crystal's structure and ground state.", "With spin–orbit coupling a gap in r²SCAN is usually too narrow, so it needn't be nearer the real one than the gap without."], "caution": "Some of these results are doubtful; see the notes after them.", "structure": {"cell": {"a": 33.42, "b": 3.893, "c": 14.465, "beta": 90.37}, "sites": [["Bi", "4i", 0.1344, 0, 0.4855], ["Bi", "4i", 0.3228, 0, 0.7698], ["Bi", "4i", 0.447, 0, 0.2903], ["In", "2a", 0, 0, 0], ["In", "2c", 0, 0, 0.5], ["In", "4i", 0.0699, 0, 0.22], ["In", "4i", 0.2179, 0, 0.9161], ["In", "4i", 0.3264, 0, 0.2799], ["In", "4i", 0.4022, 0, 0.0058], ["S", "4i", 0.0057, 0, 0.3186], ["S", "4i", 0.0621, 0, 0.9013], ["S", "4i", 0.1144, 0, 0.6816], ["S", "4i", 0.1251, 0, 0.1028], ["S", "4i", 0.1931, 0, 0.3483], ["S", "4i", 0.2217, 0, 0.7372], ["S", "4i", 0.2277, 0, 0.0902], ["S", "4i", 0.3185, 0, 0.459], ["S", "4i", 0.3376, 0, 0.1016], ["S", "4i", 0.397, 0, 0.6897], ["S", "4i", 0.4473, 0, 0.473], ["S", "4i", 0.4661, 0, 0.8947]], "relaxed_in": "r²SCAN", "starting_structure": "a calculated one from the Materials Project"}, "values": {"host_band_gap_eV": 2.09, "stable_charges": [1, -1], "further_charges_may_be_stable": true, "transition_levels": [{"charges": "+1/-1", "above_valence_band_eV": 2.05, "below_conduction_band_eV": 0.04}]}, "ground_state": {"method": "r²SCAN", "program": "our DFT code", "energy_above_hull_meV_per_atom": 10, "magnetic_order": "none"}, "notes_on_the_results": {"notes": ["VASP then ran HSE06 on three of the defect's structures and on the perfect cell, with the atoms held. Those are the states that were stable in r²SCAN or might become so, and the hybrid hasn't tested any other charge. The valence-band top is the perfect cell's highest level, moved by r²SCAN's step from its k-point to the true top, and the gap of 2.1 eV is HSE06's by our DFT code. These values leave out spin–orbit coupling, which narrows the ground state's gap by 0.12 eV.", "As the Fermi level rises through the gap, the defect's charge goes from +1 to −1. (+1/−1) lies 2.05 eV above the valence-band top and 0.04 eV below the conduction-band bottom. It takes more than one electron at once, but there the charge 0 lies 0.04 eV higher by a hydrogen-like estimate, so near that a negative U isn't shown.", "Counting from the valence-band top, the study from r²SCAN's energies, in the same gap, has (+1/−1) at 2.08 eV.", "At a charge of +1, it has 1 S at 1.38 Å. At a charge of −1, it has 1 S at 1.34 Å, and one S atom has moved 0.9 Å towards it.", "The level (+1/−1) lies so near the conduction-band bottom that the charge −1 may not be stable.", "The remaining notes are on the crystal's structure and ground state.", "The crystal's relaxation began in space group P1 with 40 atoms in the primitive cell, and ended within 0.03 Å of the higher symmetry of space group C2/m.", "The ground state's band edges weren't searched for again with spin–orbit coupling, so its gap with that may be too wide.", "Spin–orbit coupling narrows the gap in r²SCAN little, if at all. In our tests on such compounds of Pb, Bi or Po, that gap was typically 20 to 30% narrower than HSE06's, which may itself be too wide."], "on_the_method": {"known_error": "This sort of defect wasn't checked systematically, but donors' levels deeper than 0.1 eV were 0.3 eV from measured ones on average, and anion vacancies' 0.5 eV."}}, "run_times": {"this_property": ["Our DFT code, r²SCAN single point, 2 runs (40 atoms): 12 s (10 k-points) and 76 s (48 k-points) on 16 vCPUs (Intel Xeon).", "Our DFT code, HSE06 single point with band energies (40 atoms, 6 k-points, bands at 4 k-points): 5.5 min on 32 vCPUs (Intel Xeon).", "Our DFT code, r²SCAN single point with band energies (40 atoms, 20 k-points, bands at 4 k-points): 17 s on 16 vCPUs (AMD EPYC).", "Our DFT code, r²SCAN DFPT Γ-point phonons, permittivity and Born charges with their ground state (40 atoms, 20 k-points, further k-points of its own for the field's response): 21 min on 16 vCPUs (Intel Xeon).", "Our DFT code, r²SCAN DFPT Γ-point phonons with their ground state (40 atoms, 64 k-points): 74 min on 16 vCPUs (Intel Xeon).", "pydefect, finite-size charge corrections, 14 runs: 2 to 5 s each on 4 vCPUs, summing to 49 s.", "Its runs, timed or not, include those on the perfect crystal, and the semilocal search for the defect's structures."]}}